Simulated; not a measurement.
{"formula": "C4H6CuO6", "space_group": "P2_1/c", "property": "magnetic ground state among collinear orders", "method": {"name": "r²SCAN+rVV10", "program": "dft", "known_error": "On insulators without a U in our tests, it told rightly whether a magnet has a net moment or is an antiferromagnet in 124 of 135, missed measured ordered moments by 0.4 μB on average, and gave an order to 9 of 22 that really have none. Its competing phases and elements may have used one too. Put on one zero, their energies agreed within 0.13 meV per atom in nine of ten, but about one magnetic run in fifty ended in another state."}, "notes": ["The moments are spins alone, and a site's is that within a sphere whose radius is about 0.4 of its atom's shortest bond.", "A label such as O2 counts that element's sites, in the structure's order.", "r²SCAN binds monovalent Cu in oxides too weakly against divalent Cu and the metal, by about 0.1 eV for each Cu atom in our test against measurement. So it makes Cu₂O unstable against CuO and Cu, though the real one is stable.", "Without a U, the gap in r²SCAN+rVV10 of a compound with moments on an open d shell can be several times too narrow."], "caution": "Some of these results are doubtful; see the notes after them.", "values": {"magnetic_order": "ferromagnetic", "kind_of_order_is_decided_in_this_method": false, "net_moment_μB_per_formula_unit": 1.0, "magnetisation_T": 0.078, "site_moments_μB": {"Cu": 0.71, "O2": 0.05, "O3": 0.03}, "list_of_orders": [{"order": "parallel spins", "energy_meV_per_magnetic_atom": 0}, {"order": "spins opposed in all of the Cu–Cu pairs at 5.10 Å, none at 5.81 Å and none at 6.60 Å", "energy_meV_per_magnetic_atom": 0.1}, {"order": "spins opposed in none of the Cu–Cu pairs at 5.10 Å, half at 5.81 Å and all at 6.60 Å", "energy_meV_per_magnetic_atom": 1.6}, {"order": "spins opposed in half of the Cu–Cu pairs at 5.10 Å, half at 5.81 Å and none at 6.60 Å", "energy_meV_per_magnetic_atom": 1.7}]}, "structure": {"cell": {"a": 5.1, "b": 6.603, "c": 9.568, "beta": 112.81}, "sites": [["Cu", "2a", 0, 0, 0], ["H", "4e", 0.199, -0.0087, 0.4196], ["H", "4e", 0.3284, 0.195, 0.3418], ["H", "4e", 0.459, 0.1964, 0.0821], ["C", "4e", 0.1172, 0.7059, 0.2085], ["C", "4e", 0.184, 0.1543, 0.3971], ["O", "4e", 0.2265, 0.6181, 0.3338], ["O", "4e", 0.2483, 0.66, 0.6651], ["O", "4e", 0.2512, 0.2366, 0.0357]], "relaxed_in": "r²SCAN+rVV10", "starting_structure": "a measured one from the Crystallography Open Database"}, "ground_state": {"method": "r²SCAN+rVV10", "program": "dft", "energy_above_hull_meV_per_atom": 152}, "notes_on_the_results": {"notes": ["By their coarse meshes of k-points, the list's energies can be several meV off.", "Its volume ends 10% smaller and its cell's b ends 10% shorter than in the measured structure from which it began. The calculation leaves out thermal and zero-point expansion.", "The magnetic order is undecided, since the lowest states are too close to rank with confidence. One of them has opposed spins and no net moment, and the values are for another.", "This is the lowest state found from 15 collinear starts. The list's distances and energies, per Cu, are from rougher runs with fewer k-points, on the structure relaxed from parallel spins. With the full k-points, and relaxed only where that promised a gain, the best other state lies 0.1 meV per Cu higher. The gap depends on the order: in r²SCAN+rVV10 and on the same k-points, another state, with opposed spins and no net moment, has a gap that is 0.06 eV wider. The list leaves out further states, from +1.7 up."]}}